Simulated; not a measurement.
{"formula": "La6Co13Bi", "space_group": "I4/mcm", "property": "magnetic moments under pressure", "method": {"name": "r²SCAN, from cells of slightly less and more volume with the shape and atoms relaxed, at 0 K", "program": "dft", "known_error": "In our tests of r²SCAN on three strongly magnetic metals, the net moment's fall with pressure was within 12% of the measured one in two of them, but three times too small in YFe₂, and in 29 crystals whose d ln m/d ln V was 1 or more, another meta-GGA found no magnetic order in half, and typically differed by a factor of two in the rest."}, "notes": ["The values leave out spin–orbit coupling.", "The remaining notes are on the crystal's structure and ground state.", "r²SCAN puts the magnetic metals Cr, Fe and Co too low in energy beside many of their compounds, so one that has been made can seem unstable, most of all where that element is among its competing phases.", "r²SCAN can give a metal moments that are too large, or that the real one lacks, and can choose the wrong order."], "caution": "Some of these results are doubtful; see the notes after them.", "values": {"log_moment_slope_with_log_volume": 0.5, "hydrostatic_bulk_modulus_GPa": 75.9}, "structure": {"cell": {"a": 7.995, "c": 23.976}, "sites": [["La", "8f", 0, 0, 0.1011], ["La", "16l", 0.1539, 0.6539, 0.1807], ["Co", "4d", 0, 0.5, 0], ["Co", "16k", 0.0636, 0.2108, 0], ["Co", "16l", 0.1133, 0.6133, 0.4146], ["Co", "16l", 0.1787, 0.6787, 0.0539], ["Bi", "4a", 0, 0, 0.25]], "relaxed_in": "r²SCAN", "starting_structure": "a calculated one from the Materials Project"}, "ground_state": {"method": "r²SCAN", "program": "dft", "energy_above_hull_meV_per_atom": 19, "magnetic_order": "ferromagnetic"}, "notes_on_the_results": {"notes": ["With 2% less and more volume (steps of 0.02 in ln V), and the shape and atoms relaxed, in the same magnetic order, the pressure changes by +1.60 and −1.44 GPa, which is a bulk modulus of 75.9 GPa. Each 1% of volume changes a by 0.27% and c by 0.46%.", "The integral of the spin density's size, which is 1.48 μB per atom, changes by −1.08% when squeezed and by +0.91% when stretched, so d ln m/d ln V is 0.50. The net moment changes by −0.161 and +0.089 μB per formula unit.", "Its elastic constants didn't settle whether the structure is mechanically stable, and these results are for it with its symmetry kept."]}, "run_times": {"this_property": ["r²SCAN relaxation in a fixed cell, 7 runs (40 atoms, 147 k-points, spin-polarised): from 2.6 min (3 steps) to 7.3 min (5 steps) on 16 vCPUs (Intel Xeon), summing to 28 min."]}}